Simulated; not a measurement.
{"reaction": "AsBr3 → AsBr2 + Br", "what": "Loss of Br from arsenic tribromide as a radical, in the gas", "about": "Each species is calculated as one uncharged molecule in vacuum, in its lowest form found, whatever its form in a real solid, liquid or vapour. Molecules are chosen to fill series, and some have never been made.", "series": ["Loss of Br from MBr3 as a radical, in the gas", "Loss of X from AsX3 as a radical, in the gas", "Loss of Br from AsBrZ2 as a radical, in the gas", "Loss of Br from AsBrₙ as a radical, in the gas"], "method": {"program": "The DFT code, in Gaussian basis sets, with all electrons and scalar relativity (X2C).", "structures": "Shapes, conformers and spins were searched with the learned potential OrbMol-v2. The lowest few of each spin were then relaxed in PBE0-D3(BJ), which also gave the harmonic vibrations. That used x2c-TZVPPall on C and H, and the energies' basis on other atoms.", "energies": "Single points on those structures, each with a search for lower electronic states, in x2c-TZVPPall (quadruple zeta from K on) with added diffuse functions, and with no counterpoise correction. Open shells are unrestricted, and so is a singlet where that lowers it. Each species has the spin that is lowest in ωB97M-V, which is the main method. ωB97M(2) is a double hybrid.", "CCSD(T)": "On restricted Hartree–Fock orbitals, in x2c-TZVPPall, plus MP2's change on going to x2c-QZVPPall with added diffuse functions. Hf to Hg instead have cc-pwCVTZ-PP and cc-pwCVQZ-PP, with core potentials. The valence is correlated, with any shells just under it, and the rest is frozen. It isn't extrapolated to a complete basis.", "thermal_terms": "An ideal gas at 1 bar, of rigid rotors with PBE0-D3(BJ)'s unscaled harmonic vibrations. The entropy of modes under about 100 cm⁻¹ is damped by Grimme's formula. Only one conformer counts, so entropies and free energies of floppy molecules are rough. All the methods share these terms, and the spin–orbit shift.", "charges_and_bond_orders": "Intrinsic charges and spin populations come from the DFT code's own form of intrinsic atomic orbitals, and bond orders are Wiberg–Mayer indices in similar orbitals.", "spin_orbit_coupling": "Only degenerate radicals' first-order lowering is counted, from their PBE0 orbitals, or for a free atom from the DFT code's built-in PBE atom."}, "check_against_measurements": "On 36 measured main-group bond enthalpies (nearly all to H, halogens or alkyls, and none of them to Ga or In), ωB97M-V is off by a mean of 10 kJ/mol (3.1%), and passes the marks that were set beforehand. Its changes between like molecules are 18% off, and 40 of the 40 clear ones have the right sign. The other methods' mean errors are PBE0-D3(BJ) 4.7% on 39, r²SCAN-D4 5.4% on 39, ωB97M(2) 3.3%, CCSD(T) 3.3% on 38. Cases that the two ωB97M functionals were probably fitted to don't count for those.", "check_of_the_search": "Of 139 random reactions that were searched again, with 2.5 times the effort and other random starts, 0 of 263 species and 2 of 32 saddles came out over 4 kJ/mol lower. The largest fall in a barrier was 41 kJ/mol (13%). The reaction enthalpies moved by a mean of 0.1 kJ/mol (0.04%). That leaves out 1 whose repeat hadn't ended.", "products_less_reactants": {"enthalpy_at_298_K_kJ_per_mol": {"ωB97M-V": 233.6, "PBE0-D3(BJ)": 247.8, "r²SCAN-D4": 249.0, "ωB97M(2)": 245.7, "CCSD(T)": 239.8}, "agreement": "The 5 values agree on its sign. They span 15 kJ/mol, or 7% of ωB97M-V's.", "its_parts_kJ_per_mol": {"ωB97M-V electronic energy": 250.7, "spin–orbit shift": -15.4, "PBE0-D3(BJ) zero-point energy": -2.8, "heating to 298 K": 1.2}, "PBE0-D3(BJ)_entropy_at_298_K_J_per_mol_K": 138, "ωB97M-V_Gibbs_energy_at_1_bar_kJ_per_mol": {"298 K": 192, "500 K": 164, "700 K": 135}, "D3(BJ)_dispersion's_part_of_PBE0's_value_kJ_per_mol": 8.3}, "the_broken_bond_in_PBE0-D3(BJ)": {"ligand": "Br", "distances_Å": {"As–Br": 2.331}, "bond_order": 0.95, "relaxed_force_constant_N_per_m": 186, "ligand's_intrinsic_charge_e": -0.2, "ligand's_Bader_charge_e": -0.35, "electronic_energy_to_part_the_unrelaxed_fragments_kJ_per_mol": 265, "their_relaxation_afterwards_kJ_per_mol": {"the rest": -1, "the ligand": 0}}, "ceilings_on_the_rate": {"method": "A rough ceiling, as no path was searched: the equilibrium constant, times the rate at which the two products would rejoin if every collision of hard spheres 5 Å across did so, and at most kT/h. A barrier to rejoining, a change of spin or the need to line up makes the real rate lower, perhaps by powers of ten. It's the forward rate alone, in the high-pressure limit, so a small molecule at a reactor's pressure can be far slower, and a surface far faster. The rates aren't checked against measurements, and an error of 10 kJ/mol changes one 8-fold at 300 °C. The methods share their entropies, whose error can be tenfold too, and isn't in the spread.", "200 °C": {"log10_of_the_rate_per_s": {"ωB97M-V": -8.8, "PBE0-D3(BJ)": -10.4, "r²SCAN-D4": -10.5, "ωB97M(2)": -10.1, "CCSD(T)": -9.5}, "spread_across_methods_in_powers_of_ten": 1.7, "in_ωB97M-V": {"set_by": "the products' parting", "ΔH_kJ_per_mol": 233, "log10_of_the_prefactor_of_exp(−ΔH/RT)_per_s": 16.9}}, "300 °C": {"log10_of_the_rate_per_s": {"ωB97M-V": -4.3, "PBE0-D3(BJ)": -5.6, "r²SCAN-D4": -5.7, "ωB97M(2)": -5.4, "CCSD(T)": -4.9}, "spread_across_methods_in_powers_of_ten": 1.4, "in_ωB97M-V": {"set_by": "the products' parting", "ΔH_kJ_per_mol": 233, "log10_of_the_prefactor_of_exp(−ΔH/RT)_per_s": 16.9}}, "400 °C": {"log10_of_the_rate_per_s": {"ωB97M-V": -1.2, "PBE0-D3(BJ)": -2.3, "r²SCAN-D4": -2.4, "ωB97M(2)": -2.1, "CCSD(T)": -1.6}, "spread_across_methods_in_powers_of_ten": 1.2, "in_ωB97M-V": {"set_by": "the products' parting", "ΔH_kJ_per_mol": 232, "log10_of_the_prefactor_of_exp(−ΔH/RT)_per_s": 16.9}}}, "species": [{"species": "AsBr3", "name": "arsenic tribromide", "formula": "AsBr3", "spin": "singlet", "starts_relaxed": {"by the learned potential": 16, "by DFT, until clearly higher": 3}, "in_PBE0-D3(BJ)": {"bonds_to_the_centre": [{"ligand": "Br", "count": 3, "distances_Å": {"As–Br": 2.331}, "bond_order": 0.95, "relaxed_force_constant_N_per_m": 186, "ligand's_intrinsic_charge_e": -0.2}], "angles_degrees": {"Br–As–Br": [100]}, "centre's_charge_e": {"intrinsic": 0.61, "Bader": 1.06}, "dipole_moment_D": 1.19, "highest_filled_level_eV": -8.14, "orbital_gap_eV": 5.68, "zero_point_energy_kJ_per_mol": 7.1, "entropy_at_298_K_J_per_mol_K": 359, "strongest_harmonic_infrared_bands_[cm⁻¹,km/mol]": [[288, 119]], "atoms_Å": "As 0.000 0.000 0.000; Br 0.024 1.565 -1.727; Br 1.492 0.997 1.488; Br 1.365 -1.654 -0.912"}}, {"species": "AsBr2", "name": "arsenic dibromide", "formula": "AsBr2", "spin": "doublet", "⟨S²⟩_in_ωB97M-V": 0.754, "starts_relaxed": {"by the learned potential": 8, "by DFT, until clearly higher": 3}, "in_PBE0-D3(BJ)": {"bonds_to_the_centre": [{"ligand": "Br", "count": 2, "distances_Å": {"As–Br": 2.312}, "bond_order": 1.07, "relaxed_force_constant_N_per_m": 203, "ligand's_intrinsic_charge_e": -0.18}], "angles_degrees": {"Br–As–Br": [102]}, "centre's_charge_e": {"intrinsic": 0.36, "Bader": 0.72}, "centre's_intrinsic_spin_population": 0.86, "dipole_moment_D": 1.23, "highest_filled_level_eV": -6.53, "orbital_gap_eV": 3.12, "zero_point_energy_kJ_per_mol": 4.2, "entropy_at_298_K_J_per_mol_K": 323, "strongest_harmonic_infrared_bands_[cm⁻¹,km/mol]": [[298, 69]], "atoms_Å": "As 0.000 0.000 0.000; Br -0.711 -0.347 2.173; Br 1.921 -1.286 -0.084"}}, {"species": "Br", "name": "bromine atom", "formula": "Br", "smiles": "[Br]", "spin": "doublet", "⟨S²⟩_in_ωB97M-V": 0.752}], "run_times": ["search over shapes, conformers and spins, with the learned potential OrbMol-v2, 2 runs (3 to 4 atoms): 10 to 14 s each on 4 vCPUs (AMD EPYC).", "PBE0-D3(BJ) relaxations and vibrations, in the DFT code, 3 runs (1 to 4 atoms): 7 to 413 s each on 4 vCPUs (AMD EPYC, Intel Xeon).", "single points in four functionals, with PBE0's charges and bond orders, in the DFT code, 3 runs (1 to 4 atoms): 12 to 85 s each on 4 vCPUs (AMD EPYC, Intel Xeon).", "CCSD(T) in a triple-zeta basis, and MP2 in a quadruple-zeta one, in the DFT code (4 atoms): 25 s on 16 vCPUs (AMD EPYC).", "CCSD(T) in a triple-zeta basis, and MP2 in a quadruple-zeta one, in the DFT code (3 atoms): 23 s on 8 vCPUs (AMD EPYC).", "CCSD(T) in a triple-zeta basis, and MP2 in a quadruple-zeta one, in the DFT code (1 atoms): 4 s on 4 vCPUs (AMD EPYC).", "PBE0-D3(BJ) single points of the two unrelaxed fragments, in the DFT code (3 atoms): 7 s on 4 vCPUs (AMD EPYC)."]}